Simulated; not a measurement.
{"material": "ZrO2 with Sr on 3.12% of the cation sites, compensating vacancies on 1.56% of the O sites and uncompensated vacancies on 3.12% of the O sites, stress-free", "series": ["ZrO2 with 1 Sr on cation sites, 1 anion vacancy and n uncompensated anion vacancies, in a cell of 32 formula units, stress-free: the number n changes", "Fluorite oxides with 1 Sr on cation sites, 1 anion vacancy and 2 uncompensated anion vacancies, in a cell of 32 formula units, stress-free: the host changes", "ZrO2 with 1 X on cation sites, 1 anion vacancy and 2 uncompensated anion vacancies, in a cell of 32 formula units, stress-free: the element X changes"], "method": "Plane-wave PAW DFT in our DFT code, with static nuclei, in a neutral periodic cell of 32 formula units, Zr31SrO61. Structures were searched with the learned potential PET-MAD, which also proposed the steps, and relaxed on r²SCAN+rVV10's forces at the k-point (¼, ¼, ¼). Values in r²SCAN, PBEsol and LDA are each relaxed again in that functional, on its own lattice, and HSE06's are single points on the r²SCAN+rVV10 structures. Energies, gaps and charges are taken on four k-points that include Γ, after a search for lower electronic states, which also tries spin in the main method, and in the others if the gap is narrow. A gap is between the last filled and the first empty level there, a defect's included. The smooth cutoff is centred at 570 eV, or 510 eV in HSE06. The cell's edges are free and its angles held, but for the monoclinic phase's own. The polar phase's long axis is a, its polar and spacer layers alternate along b, and its polar axis is c. Space groups are those of the pure oxides. Each phase was tested for a plateau by relaxing its atoms further, towards 0.001 eV/Å, and then its cell if they moved, and any fall of over 0.5 meV per formula unit was kept. The cations are in one fixed quasi-random arrangement. VASP 6.6.1 repeated the r²SCAN+rVV10 points at (¼, ¼, ¼) and 600 eV. Coordinations are Hoppe's effective ones, with their weighted bond lengths. PET-MAD tried each compensating vacancy or guest anion on each site in turn, separately in each stress-free phase. Uncompensated vacancies were put in one at a time, and r²SCAN+rVV10 tried each on every distinct site of each stress-free phase. The search for the tetragonal phase leans against forms in which Hf and Zr lose their eighth bond, and of two searches for a sevenfold phase, one that keeps it whole is preferred to one that half collapses. Two cells' levels are lined up by the mean electrostatic potential at their O atoms. There is no vibrational, surface or interface energy.", "known_errors": ["The checks against measurements give mean differences, for r²SCAN+rVV10 unless another method is named. Our marks were set beforehand. A value's is in brackets, and changes between compositions or stresses have to be within 50% of their size, with 80% going the right way.", "The polar phase's lattice constants, against measured ones of HfO2 with Ce, Y or Zr and of ZrO2: 0.6% off on 16 values (mark 1%). This met our marks.", "The HSE06 gap, against a film of Hf0.5Zr0.5O2: 6% too high on 1 value (mark 10%). This met our marks.", "The tetragonal phase's energy over the monoclinic's at 0 K, against the heats of that change in hot HfO2 and ZrO2: 28% too high on 2 values (mark 30%); the change is 98% off. This missed our marks.", "Whether the dopants with which one lab found a high remanent polarisation (Y, La, Sr, Ba, Nd, Sm and Er) favour polar over monoclinic HfO2, at 6.25%, more than those with a low one (Al, Ga, In, Mg, Co and Ni): 42 of 42 pairs go the right way. This met our marks. The order within either group wasn't tested.", "Which way HfO2's phases move with more Y, Sr, Ba, Mg or Ce, against experiment: 5 of 6 go the right way. This met our marks. The wrong one is Mg's.", "Other dopants weren't checked, nor the effects of vacancies or strain.", "VASP's r²SCAN+rVV10 differs by 6% on 23 energies (of 36 meV per formula unit on average).", "In undoped crystals, on 33 energies (of 47 meV per formula unit on average), the differences from the RPA are 6% for r²SCAN+rVV10, 33% for r²SCAN, 13% for PBEsol, 35% for LDA and 50% for HSE06.", "A doped cell's stress-free phases are searched twice, the second time harder. So a lower form may remain.", "Another quasi-random arrangement of the dopants changed 84 energies between phases by 24% on average, and 28 meV per formula unit at most."], "doubts": ["Some of these results are doubtful; see the notes after them."], "energy_over_the_polar_phase_meV_per_formula_unit": {"monoclinic (P2₁/c)": {"r²SCAN+rVV10": -14.9, "r²SCAN": -28.8, "PBEsol": -31.5, "LDA": -19.5, "HSE06": -38.6, "r²SCAN+rVV10 in VASP": -16.3, "methods_agree_on_the_sign": "yes"}, "antipolar orthorhombic (Pbca)": {"r²SCAN+rVV10": -12.4, "r²SCAN": -8.5, "PBEsol": -9.6, "LDA": -11.9, "HSE06": -5.6, "r²SCAN+rVV10 in VASP": -12.4, "methods_agree_on_the_sign": "yes"}, "tetragonal (P4₂/nmc)": {"r²SCAN+rVV10": 10.7, "r²SCAN": 8.8, "PBEsol": 4.5, "LDA": -4.1, "HSE06": 15.0, "r²SCAN+rVV10 in VASP": 10.1, "methods_agree_on_the_sign": "no"}}, "lowest_of_these": {"r²SCAN+rVV10": "monoclinic", "r²SCAN": "monoclinic", "PBEsol": "monoclinic", "LDA": "monoclinic", "HSE06": "monoclinic", "r²SCAN+rVV10 in VASP": "monoclinic"}, "changes": {"from": "ZrO2 with Sr on 3.12% of the cation sites and compensating vacancies on 1.56% of the O sites, stress-free", "the monoclinic (P2₁/c) phase's energy over the polar phase's, in meV per formula unit": {"r²SCAN+rVV10": 7.4, "r²SCAN": 9.2, "PBEsol": 8.5, "LDA": 7.2, "HSE06": 11.6, "methods_agree_on_the_sign": "yes"}, "the antipolar orthorhombic (Pbca) phase's energy over the polar phase's, in meV per formula unit": {"r²SCAN+rVV10": 0.8, "r²SCAN": 1.6, "PBEsol": 1.0, "LDA": 0.2, "HSE06": 2.2, "methods_agree_on_the_sign": "too close to tell"}, "the tetragonal (P4₂/nmc) phase's energy over the polar phase's, in meV per formula unit": {"r²SCAN+rVV10": -7.8, "r²SCAN": -13.5, "PBEsol": -13.1, "LDA": -5.8, "HSE06": -7.7, "methods_agree_on_the_sign": "yes"}, "the polar phase's gap, in eV": {"r²SCAN+rVV10": -2.43, "r²SCAN": -2.44, "PBEsol": -2.28, "LDA": -2.3, "HSE06": -2.96, "methods_agree_on_the_sign": "yes"}, "the polar phase's last filled and first empty levels, in eV": {"HSE06": [2.87, -0.08]}}, "phases": {"polar orthorhombic (Pca2₁)": {"search": "The last vacancy had 62 distinct sites, and r²SCAN+rVV10 refined 6.", "r²SCAN+rVV10": {"a_b_c_A": [5.279, 5.064, 5.093], "volume_per_cation_site_A3": 34.03, "by_element": {"Sr": {"coordination": 6.2, "bond_A": 2.443, "bader_charge_e": 1.59}, "Zr": {"coordination": 6.4, "bond_A": 2.14, "bader_charge_e": 2.6}, "O": {"coordination": 3.3, "bond_A": 2.142, "bader_charge_e": -1.35}}, "mean_anion_shifts_from_fluorite_A": {"tetragonal_along_a": 0.358, "polar_along_c": 0.281, "antipolar_along_c": 0.279}, "rms_shift_from_the_pure_phase_A": 0.11}, "r²SCAN": {"a_b_c_A": [5.293, 5.076, 5.108]}, "PBEsol": {"a_b_c_A": [5.263, 5.053, 5.08]}, "LDA": {"a_b_c_A": [5.219, 5.018, 5.04]}, "gap_eV": {"r²SCAN+rVV10": 1.53, "r²SCAN": 1.56, "PBEsol": 1.24, "LDA": 1.19, "HSE06": 2.11}, "lowest_sites_found": [{"what": "anion vacancy", "bonded_sites": ["Zr", "Zr", "Zr", "Zr"], "nearest_dopant_A": 5.6, "nearest_vacancy_A": 4.2}, {"what": "anion vacancy", "bonded_sites": ["Zr", "Zr", "Zr", "Zr"], "nearest_dopant_A": 5.7, "nearest_vacancy_A": 3.9}, {"what": "anion vacancy", "bonded_sites": ["Sr", "Zr", "Zr"], "nearest_dopant_A": 2.0, "nearest_vacancy_A": 3.9}]}, "monoclinic (P2₁/c)": {"search": "The last vacancy had 62 distinct sites, and r²SCAN+rVV10 refined 6.", "r²SCAN+rVV10": {"a_b_c_A": [5.276, 5.126, 5.243], "angles_deg": [90.0, 90.0, 98.7], "volume_per_cation_site_A3": 35.04, "by_element": {"Sr": {"coordination": 5.1, "bond_A": 2.45, "bader_charge_e": 1.52}, "Zr": {"coordination": 6.4, "bond_A": 2.138, "bader_charge_e": 2.6}, "O": {"coordination": 3.4, "bond_A": 2.14, "bader_charge_e": -1.35}}}, "r²SCAN": {"a_b_c_A": [5.321, 5.154, 5.236], "angles_deg": [90.0, 90.0, 99.0]}, "PBEsol": {"a_b_c_A": [5.284, 5.126, 5.222], "angles_deg": [90.0, 90.0, 99.2]}, "LDA": {"a_b_c_A": [5.223, 5.081, 5.194], "angles_deg": [90.0, 90.0, 99.0]}, "gap_eV": {"r²SCAN+rVV10": 0.93, "r²SCAN": 0.98, "PBEsol": 0.66, "LDA": 0.56, "HSE06": 1.4}, "last_filled_and_first_empty_levels'_shifts_from_the_polar_phase_eV": {"HSE06": [0.63, -0.08]}, "lowest_sites_found": [{"what": "anion vacancy", "bonded_sites": ["Sr", "Zr", "Zr", "Zr"], "nearest_dopant_A": 2.2, "nearest_vacancy_A": 3.0}, {"what": "anion vacancy", "bonded_sites": ["Zr", "Zr", "Zr", "Zr"], "nearest_dopant_A": 6.0, "nearest_vacancy_A": 4.3}, {"what": "anion vacancy", "bonded_sites": ["Sr", "Zr", "Zr"], "nearest_dopant_A": 2.1, "nearest_vacancy_A": 3.0}]}, "antipolar orthorhombic (Pbca)": {"search": "The last vacancy had 62 distinct sites, and r²SCAN+rVV10 refined 6.", "r²SCAN+rVV10": {"a_b_c_A": [5.262, 5.033, 5.095], "volume_per_cation_site_A3": 33.74, "by_element": {"Sr": {"coordination": 5.7, "bond_A": 2.463, "bader_charge_e": 1.54}, "Zr": {"coordination": 6.5, "bond_A": 2.145, "bader_charge_e": 2.61}, "O": {"coordination": 3.4, "bond_A": 2.145, "bader_charge_e": -1.35}}}, "r²SCAN": {"a_b_c_A": [5.27, 5.048, 5.111]}, "PBEsol": {"a_b_c_A": [5.248, 5.023, 5.083]}, "LDA": {"a_b_c_A": [5.21, 4.987, 5.041]}, "gap_eV": {"r²SCAN+rVV10": 1.26, "r²SCAN": 1.28, "PBEsol": 0.93, "LDA": 0.84, "HSE06": 1.87}, "last_filled_and_first_empty_levels'_shifts_from_the_polar_phase_eV": {"HSE06": [0.38, 0.13]}, "lowest_sites_found": [{"what": "anion vacancy", "bonded_sites": ["Zr", "Zr", "Zr", "Zr"], "nearest_dopant_A": 5.7, "nearest_vacancy_A": 4.3}, {"what": "anion vacancy", "bonded_sites": ["Sr", "Zr", "Zr", "Zr"], "nearest_dopant_A": 2.2, "nearest_vacancy_A": 3.4}, {"what": "anion vacancy", "bonded_sites": ["Sr", "Zr", "Zr"], "nearest_dopant_A": 2.0, "nearest_vacancy_A": 3.4}]}, "tetragonal (P4₂/nmc)": {"search": "The last vacancy had 38 distinct sites, and r²SCAN+rVV10 refined 6.", "r²SCAN+rVV10": {"a_b_c_A": [5.184, 5.096, 5.098], "volume_per_cation_site_A3": 33.67, "by_element": {"Sr": {"coordination": 6.9, "bond_A": 2.448, "bader_charge_e": 1.59}, "Zr": {"coordination": 6.4, "bond_A": 2.152, "bader_charge_e": 2.62}, "O": {"coordination": 3.3, "bond_A": 2.155, "bader_charge_e": -1.36}}, "rms_shift_from_the_pure_phase_A": 0.17, "share_of_Hf_and_Zr_with_eight_bonds_of_those_that_vacancies_allow": 0.98}, "r²SCAN": {"a_b_c_A": [5.208, 5.114, 5.124]}, "PBEsol": {"a_b_c_A": [5.168, 5.09, 5.101]}, "LDA": {"a_b_c_A": [5.103, 5.045, 5.049]}, "gap_eV": {"r²SCAN+rVV10": 1.35, "r²SCAN": 1.32, "PBEsol": 0.99, "LDA": 1.02, "HSE06": 1.99}, "last_filled_and_first_empty_levels'_shifts_from_the_polar_phase_eV": {"HSE06": [0.53, 0.41]}, "lowest_sites_found": [{"what": "anion vacancy", "bonded_sites": ["Sr", "Zr", "Zr", "Zr"], "nearest_dopant_A": 2.1, "nearest_vacancy_A": 4.4}, {"what": "anion vacancy", "bonded_sites": ["Zr", "Zr", "Zr", "Zr"], "nearest_dopant_A": 4.0, "nearest_vacancy_A": 4.4}, {"what": "anion vacancy", "bonded_sites": ["Zr", "Zr", "Zr", "Zr"], "nearest_dopant_A": 4.3, "nearest_vacancy_A": 5.7}]}, "non-polar orthorhombic (Pbcn)": {"not_found": "The Pbcn phase wasn't found with fewer vacancies, so there was no cell to put these in."}}, "r²SCAN+rVV10_structure_of_the_polar_phase": {"cell_A": [[10.557, 0.0, 0.0], [0.0, 10.127, 0.0], [0.0, 0.0, 10.185]], "fractional_positions": {"Sr": "0.9998 0.9860 0.9959", "Zr": "0.0187 0.0106 0.4987; 0.9871 0.2410 0.2462; 0.9873 0.2429 0.7507; 0.0167 0.5134 0.0011; 0.0160 0.5077 0.5006; 0.9869 0.7410 0.2570; 0.9876 0.7335 0.7316; 0.2348 0.0113 0.2500; 0.2341 0.0101 0.7492; 0.2614 0.2377 0.9974; 0.2659 0.2422 0.4988; 0.2355 0.5100 0.2509; 0.2356 0.5085 0.7523; 0.2693 0.7445 0.9994; 0.2704 0.7444 0.5017; 0.5172 0.0100 0.9968; 0.5179 0.0130 0.4983; 0.4837 0.2441 0.2482; 0.4838 0.2418 0.7492; 0.5098 0.5044 0.0024; 0.5184 0.5080 0.5004; 0.4844 0.7440 0.2521; 0.4872 0.7433 0.7502; 0.7383 0.0141 0.2458; 0.7365 0.0117 0.7452; 0.7657 0.2426 0.0007; 0.7698 0.2435 0.4972; 0.7368 0.5064 0.2527; 0.7337 0.5057 0.7597; 0.7442 0.7362 0.0181; 0.7652 0.7462 0.5016", "O": "0.1369 0.1477 0.1293; 0.1184 0.1468 0.3757; 0.1339 0.1465 0.6221; 0.1241 0.1562 0.8683; 0.0664 0.4150 0.1797; 0.1850 0.4116 0.4303; 0.0654 0.4157 0.6818; 0.1838 0.4148 0.9337; 0.1356 0.6486 0.1261; 0.1180 0.6447 0.3779; 0.1383 0.6445 0.6245; 0.1115 0.6477 0.8754; 0.0754 0.9043 0.2077; 0.1906 0.9156 0.4425; 0.0643 0.9137 0.6864; 0.1957 0.9029 0.9209; 0.3867 0.1064 0.1233; 0.3692 0.1093 0.3738; 0.3858 0.1080 0.6236; 0.3682 0.1040 0.8740; 0.3193 0.3447 0.1794; 0.4347 0.3424 0.4304; 0.3161 0.3421 0.6800; 0.4322 0.3377 0.9292; 0.3905 0.6098 0.1275; 0.3674 0.6078 0.3765; 0.3896 0.6078 0.6262; 0.3643 0.6076 0.8758; 0.3242 0.8461 0.1771; 0.4373 0.8443 0.4278; 0.3225 0.8416 0.6796; 0.4431 0.8402 0.9275; 0.6303 0.1444 0.1238; 0.6186 0.1452 0.3715; 0.6354 0.1478 0.6229; 0.6140 0.1419 0.8731; 0.5685 0.4152 0.1821; 0.6822 0.4088 0.4310; 0.5671 0.4116 0.6840; 0.6811 0.4109 0.9323; 0.6173 0.6454 0.3726; 0.6451 0.6407 0.6299; 0.6099 0.6432 0.8867; 0.5853 0.8923 0.1619; 0.6862 0.9122 0.4239; 0.5725 0.9079 0.6739; 0.7025 0.9113 0.9243; 0.8740 0.1171 0.1294; 0.8699 0.1056 0.3746; 0.8856 0.1096 0.6227; 0.8573 0.1239 0.8649; 0.8192 0.3456 0.1777; 0.9352 0.3412 0.4257; 0.8213 0.3541 0.6692; 0.9276 0.3559 0.9227; 0.8760 0.6094 0.1254; 0.8659 0.6051 0.3865; 0.8646 0.6385 0.8710; 0.8317 0.8493 0.1661; 0.9349 0.8400 0.4343; 0.8236 0.8395 0.6806"}}, "notes_on_the_results": {"doubts": ["Of the Hf and Zr that could have eight bonds in the tetragonal cell, fewer keep them in r²SCAN (57%) and PBEsol (57%) than in r²SCAN+rVV10 (98%). So that cell has distorted there, and part of the difference between the functionals is one of structure."]}, "run_times": ["one phase's search with PET-MAD, and its r²SCAN+rVV10 relaxations in our DFT code, 5 runs (95 atoms): 446 to 1,224 s each on 4 vCPUs (AMD EPYC).", "one phase's search with PET-MAD, and its r²SCAN+rVV10 relaxations in our DFT code, 5 runs (95 atoms): 501 to 1,736 s each on 8 vCPUs (AMD EPYC, Intel Xeon).", "r²SCAN+rVV10 single points in our DFT code with a vacancy on each distinct site, and relaxations with steps from PET-MAD, 8 runs (93 to 94 atoms): 1,402 to 3,961 s each on 8 vCPUs (AMD EPYC, AMD EPYC 9755, Intel Xeon).", "tighter r²SCAN+rVV10 relaxations of the phases in our DFT code, 4 runs (93 atoms): 68 to 85 s each on 8 vCPUs (AMD EPYC 9755).", "r²SCAN+rVV10 single points in our DFT code, with a search for lower electronic states and Bader charges (93 atoms): 2,850 s on 8 vCPUs (AMD EPYC 9755).", "the phases, bands and saddle relaxed again in r²SCAN, in our DFT code, with steps from PET-MAD (93 atoms): 7,757 s on 8 vCPUs (AMD EPYC 9755).", "tighter r²SCAN relaxations of the phases in our DFT code (93 atoms): 621 s on 8 vCPUs (AMD EPYC 9755).", "r²SCAN single points in our DFT code, with a search for lower electronic states (93 atoms): 734 s on 8 vCPUs (AMD EPYC 9755).", "the phases, bands and saddle relaxed again in PBEsol, in our DFT code, with steps from PET-MAD (93 atoms): 2,403 s on 8 vCPUs (AMD EPYC 9755).", "tighter PBEsol relaxations of the phases in our DFT code (93 atoms): 390 s on 8 vCPUs (AMD EPYC 9755).", "PBEsol single points in our DFT code, with a search for lower electronic states (93 atoms): 277 s on 8 vCPUs (AMD EPYC 9755).", "the phases, bands and saddle relaxed again in LDA, in our DFT code, with steps from PET-MAD (93 atoms): 2,852 s on 8 vCPUs (AMD EPYC 9755).", "tighter LDA relaxations of the phases in our DFT code (93 atoms): 159 s on 8 vCPUs (AMD EPYC 9755).", "LDA single points in our DFT code, with a search for lower electronic states (93 atoms): 226 s on 8 vCPUs (AMD EPYC 9755).", "HSE06 single points in our DFT code, with a search for lower electronic states (93 atoms): 219 s on one H100."]}